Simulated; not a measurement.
{"formula": "NaLiMgSe2", "space_group": "P3m1", "property": "effective masses", "method": {"name": "r²SCAN without spin–orbit coupling or phonons, as the bare bands' conductivity masses, averaged over each edge's carriers at 300 K", "program": "The DFT code and BoltzTraP2 26.3.1", "known_error": "In our tests against HSE06 with spin–orbit coupling, r²SCAN's mean masses were 8% off for the electrons of 12 semiconductors and 13% off for the holes of nine, which were mostly too light."}, "notes": ["A carrier's mass is the harmonic mean over directions.", "The distance to the next band is the least at one k-point, among the states within 0.1 eV of the edge.", "Spin–orbit coupling splits a degenerate valence top, and can make the holes' density-of-states mass lighter.", "The remaining notes are on the crystal's structure and ground state.", "The gap in r²SCAN is typically 20 to 30% too narrow, by our tests."], "structure": {"cell": {"a": 4.255, "c": 7.11}, "sites": [["Na", "1a", 0, 0, 0], ["Li", "1b", "1/3", "2/3", 0.315], ["Mg", "1c", "2/3", "1/3", 0.5903], ["Se", "1b", "1/3", "2/3", 0.7135], ["Se", "1c", "2/3", "1/3", 0.2338]], "relaxed_in": "r²SCAN", "starting_structure": "a calculated one, made by putting other elements into a structure from the Materials Project or the Crystallography Open Database and relaxing it with the learned potential PET-OMat"}, "values": {"electron_mass_mₑ": 0.24, "electron_masses_by_direction_mₑ": {"in the ab plane": 0.23, "along c": 0.27}, "electron_density_of_states_mass_mₑ": 0.24, "effective_density_of_conduction_states_at_300_K_per_cm3": 2.9e+18, "conduction_bottom_at": "Γ", "distance_to_the_next_conduction_band_eV": 2.12, "hole_mass_mₑ": 1.7, "hole_masses_by_direction_mₑ": {"in the ab plane": 1.1, "along c": 13}, "hole_density_of_states_mass_mₑ": 3.5, "effective_density_of_valence_states_at_300_K_per_cm3": 1.6e+20, "valence_top_at": "Γ", "distance_to_the_next_valence_band_eV": 0.0}, "ground_state": {"method": "r²SCAN", "program": "dft", "energy_above_hull_meV_per_atom": 0, "magnetic_order": "none"}, "notes_on_the_results": {"notes": ["Two bands meet at the valence top, to within 5 meV."]}, "run_times": {"this_property": ["r²SCAN single point with band energies, 6 runs (5 atoms, 108 k-points): from 7 s (bands at 27 k-points) to 20 s (bands at 320 k-points) on 4 vCPUs (Intel Xeon), summing to 74 s.", "BoltzTraP2, band interpolation and Boltzmann transport (5 atoms, 4 bands, 281 irreducible k-points): 24 s on 4 vCPUs (AMD EPYC).", "Together these used 6.5 vCPU-minutes."]}}